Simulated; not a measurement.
{"formula": "TlCaBr3", "space_group": "Cmcm", "property": "effective masses", "method": {"name": "r²SCAN+rVV10 without spin–orbit coupling or phonons, as the bare bands' conductivity masses, averaged over each edge's carriers at 300 K", "program": "The DFT code and BoltzTraP2 26.3.1", "known_error": "Without spin–orbit coupling, masses in compounds of Tl, Pb, Bi, Po or At can be far off, and in our tests on two lead chalcogenides were about four times the measured ones or more."}, "notes": ["A carrier's mass is the harmonic mean over directions.", "The distance to the next band is the least at one k-point, among the states within 0.1 eV of the edge.", "Spin–orbit coupling on its heavy atoms can change the masses markedly.", "Coordinates of k are in the reciprocal axes of the conventional cell.", "The remaining notes are on the crystal's structure and ground state.", "Without spin–orbit coupling, the gap in r²SCAN+rVV10 of a halide of Tl or Pb is typically about 10% too narrow.", "With spin–orbit coupling a gap in r²SCAN+rVV10 is usually too narrow, so it needn't be nearer the real one than the gap without."], "values": {"electron_mass_mₑ": 0.51, "electron_masses_by_direction_mₑ": {"along a": 0.43, "along b": 0.51, "along c": 0.62}, "electron_density_of_states_mass_mₑ": 0.5, "effective_density_of_conduction_states_at_300_K_per_cm3": 8.8e+18, "conduction_bottom_at": "zone-boundary point k = (0, 1, 0)", "distance_to_the_next_conduction_band_eV": 0.73, "hole_mass_mₑ": 2.5, "hole_masses_by_direction_mₑ": {"along a": 2.0, "along b": 2.6, "along c": 3.0}, "hole_density_of_states_mass_mₑ": 2.3, "effective_density_of_valence_states_at_300_K_per_cm3": 8.6e+19, "valence_top_at": "Γ", "distance_to_the_next_valence_band_eV": 0.03}, "structure": {"cell": {"a": 4.227, "b": 13.88, "c": 10.816}, "sites": [["Tl", "4c", 0, 0.2557, 0.25], ["Ca", "4a", 0, 0, 0], ["Br", "4c", 0, 0.9342, 0.25], ["Br", "8f", 0, 0.3628, 0.5492]], "relaxed_in": "r²SCAN+rVV10", "starting_structure": "a calculated one from the Materials Project"}, "ground_state": {"method": "r²SCAN+rVV10", "program": "dft", "energy_above_hull_meV_per_atom": 0, "magnetic_order": "none"}, "run_times": {"this_property": ["r²SCAN+rVV10 single point with band energies, 6 runs (10 atoms, 48 k-points): from 6 s (bands at 42 k-points) to 25 s (bands at 250 k-points) on 16 vCPUs, summing to 75 s.", "BoltzTraP2, band interpolation and Boltzmann transport (10 atoms, 4 bands, 524 irreducible k-points): 13 s on 4 vCPUs (AMD EPYC).", "Together these used 21 vCPU-minutes."]}}